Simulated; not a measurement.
{"formula": "Ca3Cu2O4Br2", "space_group": "I4/mmm", "property": "Bader charges", "method": {"name": "r²SCAN+U+rVV10 (U = 3 eV on Cu), with Bader's analysis of the density", "program": "our DFT code", "known_error": "In our tests on over 100 crystals, our DFT code's and VASP's mean charges of an element differed by 0.01 e in the median, and by about 0.3 e at most, in perchlorates, where our DFT code's match a calculation with all the electrons."}, "notes": ["A Bader charge is not an oxidation state: in a salt it's usually smaller, and in an alloy it also counts how the atoms share the space.", "Our own script averages the atoms' charges, and gives any maximum of the density on a bond between two like atoms of a non-metal or metalloid to those atoms.", "The remaining notes are on the crystal's structure and ground state.", "In our tests on ten oxides and oxychlorides of divalent Cu, the gap in r²SCAN with a U missed measured ones by 0.4 eV on average, and was from 1.0 too narrow to 0.4 too wide.", "r²SCAN+U+rVV10 can choose the wrong magnetic order, or give one to a crystal that really has none."], "values": {"mean_charges_e": {"Ca": 1.57, "Cu": 1.05, "O": -1.31, "Br": -0.78}, "mean_basin_volumes_Å3": {"Ca": 12.0, "Cu": 10.1, "O": 12.1, "Br": 34.2}}, "structure": {"cell": {"a": 3.849, "c": 23.355}, "sites": [["Ca", "2a", 0, 0, 0], ["Ca", "4e", 0, 0, 0.1326], ["Cu", "4e", 0, 0, 0.4338], ["O", "8g", 0, 0.5, 0.0676], ["Br", "4e", 0, 0, 0.3077]], "relaxed_in": "r²SCAN+U+rVV10 (U = 3 eV on Cu)", "starting_structure": "a calculated one from the Materials Project"}, "ground_state": {"method": "r²SCAN+U+rVV10", "program": "our DFT code", "energy_above_hull_meV_per_atom": 0, "magnetic_order": "antiferromagnetic"}, "run_times": {"this_property": ["Our DFT code, r²SCAN+U+rVV10 single point with Bader charges (22 atoms, 128 k-points, spin-polarised): 47 s on 16 vCPUs (AMD EPYC)."]}}